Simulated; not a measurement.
{"formula": "BaGaSn", "space_group": "P-6m2", "property": "optical response and colour of a metal", "method": {"name": "r²SCAN", "program": "dft", "known_error": "In our tests on 21 metals, its reflectance near 633 nm missed the measured one by 4 percentage points in the median, but by 19 to 28 in copper, TiN and AuAl₂, and in an earlier test by 38 in VN."}, "notes": ["The spectrum is that of independent particles, without local fields or spin–orbit coupling. The free electrons' damping isn't calculated, but taken as 0.1 eV. The transitions between bands are smeared by 0.1 eV, and their lifetimes, which would smooth peaks and dips, are left out.", "A reflectance is a flat surface's at normal incidence, and the colour is that of its mirror reflection in daylight. They and ε are means over polarisations. The film is free-standing and has that mean ε, and the sunlight is AM1.5G. The sphere is far smaller than the wavelength, and a value for a range is a mean over photon energy. The dip is the lowest clear local minimum from 390 to 750 nm, and its place is only rough.", "The lowest plasmon is taken as the first energy at which ε₁ rises through zero with an ε₂ under 2, or under 5 if that zero is sharp. The strongest peak of energy loss can lie far higher. Over 8 eV ε₁ often grazes zero, so the plasmon can be many eV wide, and another zero could have counted. Its energy hasn't been tested against measurement."], "caution": "The crystal's structure or ground state is in some doubt; see the notes after the results.", "structure": {"cell": {"a": 4.616, "c": 5.173}, "sites": [["Ba", "1a", 0, 0, 0], ["Ga", "1d", "1/3", "2/3", 0.5], ["Sn", "1f", "2/3", "1/3", 0.5]], "relaxed_in": "r²SCAN", "starting_structure": "a guess, made by putting other elements into another crystal's structure, and relaxing or resizing it with learned potentials"}, "values": {"unscreened_plasma_energy_of_free_electrons_eV": 3.86, "least_unscreened_plasma_energy_over_polarisations_eV": 2.35, "polarisation_of_plasmon_and_onset": "across c", "lowest_plasmon_eV": 10.8, "interband_onset_eV": 0.65, "reflectance_percent": {"450 nm": 37, "550 nm": 46, "633 nm": 46, "650 nm": 44}, "permittivity_at_633_nm": {"ε1": 7.3, "ε2": 19}, "dip_in_reflectance": {"wavelength_nm": 470, "reflectance_percent": 36}, "interband_ε2": {"0.5 eV": 0.2, "0.75 eV": 11, "1 eV": 16, "1.25 eV": 10, "1.5 eV": 11, "2 eV": 19, "3 eV": 14, "5 eV": 7.0}, "colour_CIELAB": {"L*": 73, "a*": -1, "b*": 8, "C*": 8}, "sunlight_absorbed_by_an_opaque_piece_percent": 55, "daylight_through_a_10_nm_film_percent": 29, "width_of_hyperbolic_range_eV": 0.2, "absorption_of_a_small_sphere_in_water_um2_per_um3": {"400 to 700 nm": 14, "700 to 1350 nm": 8.5}, "mean_interband_ε2_from_800_to_2500_nm": 11}, "ground_state": {"method": "r²SCAN", "program": "dft", "energy_above_hull_meV_per_atom": 28, "magnetic_order": "none"}, "notes_on_the_results": {"notes": ["The free electrons' plasma energy is 3.86 eV (4.4 across c and 2.4 along c). The plasmon is given for light polarised across c, where the crystal conducts best. That polarisation's ε₁ first rises through zero at 0.83 eV, but with an ε₂ of 14 that is too damped to count as a plasmon. The lowest zero that is sharp, or has little loss, is the plasmon at 10.80 eV. By axis, the lowest plasmons are: none under 8 eV (a zero at 0.83 eV is too damped) across c and 0.48 eV along c.", "Up to 8 eV, the mean ε₂ of the transitions between bands has local peaks of 20 at 0.9 eV, 19 at 2.0 eV and 14 at 3.0 eV. For light polarised across c, the ε₂ of the transitions between bands first reaches 1 at 0.65 eV. A clear window, in which it stays under 1 just above the plasmon, is looked for only where the plasmon lies under 5 eV.", "At 633 nm, by axis, ε is 8.5 + 25i across c and 4.9 + 7.3i along c. Depending on the polarisation, it reflects 53% across c and 30% along c, a contrast of 23 points.", "Between 0.5 and 5 eV, a small sphere of it in water absorbs with its most prominent peak at 1.36 eV, where its cross-section for each volume is 11 μm² per μm³ and ε is −0.94 + 6.3i for the polarisation that absorbs most. By 5 eV that cross-section has risen further, to 76. The sphere's plasmon needs ε₁ near −3.5 and a small ε₂.", "From 0.52 eV to 0.72 eV the crystal is hyperbolic: ε₁ is negative for one polarisation and positive for another, and in both larger in size than ε₂. The loss matters least at 0.60 eV, where ε is −29 + 9.2i across c and 16 + 6.1i along c. Its lower end is set by the positive ε₁, and just beyond it ε is 4.3 + 4.4i along c. Its upper end is set by the negative ε₁, and just beyond it ε is −8.0 + 8.8i across c.", "The remaining notes are on the crystal's structure and ground state.", "The crystal lies 28 meV per atom above another structure of this formula, one built by analogy with a form of BaGaGe, in space group P6_3/mmc."]}, "run_times": {"this_property": ["r²SCAN single point with independent-particle optics (3 atoms, 900 k-points, 51 bands, k·p interpolation between the k-points): 42 s on 4 vCPUs (Intel Xeon)."]}}